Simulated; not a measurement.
{"what": "The passage of one Ar atom from the gas through monolayer h-BN with a single B vacancy.", "series": ["Gases through monolayer h-BN with a single B vacancy (the gas changes)", "Ar through openings in monolayer h-BN (the opening changes)"], "method": "Plane-wave PAW DFT in VASP 6.6.1, with Gaussian smearing of 0.01 eV, and a correction of the energy for the cell's dipole. Structures, and every value that names no other method, are from r²SCAN+rVV10 on Γ alone, at its own lattice constant. Structures, paths and vibrations are on quicker settings (450 eV, coarser grids and softer datasets), and the values under energies are single points at 500 eV. At each minimum and top the next lower total moment was tried too. So was the next higher, if the free guest and the empty sheet have that much, if moments were opposed, or if the gap for turning a spin was under 1.2 eV. Where a low-lying state had two or more unpaired electrons on separate atoms, one start with those opposed was tried as well. The values of HSE06+D3(BJ), rev-vdW-DF2, RPBE+D3(0) are single points at those structures, from r²SCAN+rVV10's lowest spin state and any of another total within 0.4 eV, and not their own minima or saddles. D3 is added by the library dftd3, with no three-body term. The periodic cell is neutral, with one guest, and the sheet free-standing, with no substrate or field. Spin is collinear, with no spin–orbit coupling. Energies are static, with no zero-point or thermal terms, except where they say so.", "search": "The learned potential PET-MAD-S 1.6 proposed the structures. It relaxed the gas from 36 random places and turns within the sheet, each at a fixed height and within 1.9 Å of the defect's middle, and from ten above it. From 1 of the lowest of those in which the gas and the sheet stayed whole, it pulled the gas out to both sides, which gave 1 whole way through. r²SCAN+rVV10 followed the lowest from end to end, by our own optimiser: each image was relaxed across the path, with a spring to its proposed place, and the saddles of any highest humps were then converged with no spring. A saddle's order was tested only in the gas's own vibrations. Minima were relaxed in r²SCAN+rVV10 with every atom free and the cell fixed. No way was tried on which the gas comes out in pieces or changes atoms with the sheet, and reactions weren't searched for, so a lower route or minimum may exist.", "lab_check": "This kind missed four of its five marks against measurements, in r²SCAN+rVV10, one of them only for want of two rates. The barriers out of bilayer silica's cage for Ar, Kr and Xe are 1% under, 11% over and 22% over those that we infer from release temperatures on Ru (Zhong et al., Adv. Funct. Mater. 29, 1806583), so their rise from Ar to Xe is 57% too steep. Ten wells on graphene are 19% deeper in all than values scaled from graphite's, and neon's twice as deep. Three wells' heights are within 4%. Of twelve measured limits on rates through perfect sheets, ten are met, and for two we have no rate. We found no measured barrier for a known vacancy, boundary or hole, so those are unchecked.", "known_errors": "The search can miss a lower path or minimum. Eight random cases were searched again, harder and from another seed: seven gave the same within 2 meV, and one a top 16% higher. In cells 1.8 times as large, three cases on graphene and h-BN had tops and wells within 7%. The other functionals are at the main one's lattice constant, so part of their spread is strain. In graphene and h-BN, RPBE gains about 0.8 eV for each Å by which the sheet's bonds lengthen in all, which can be most of a low barrier, and rev-vdW-DF2 a third of that. On the chalcogenides that turns the relaxations' noise into up to 0.01 eV, or all of helium's well. ", "definitions": "Energies count from the free, relaxed gas and the empty sheet, unless they say otherwise. The path runs from above the sheet to below it. A height is that of the gas's centre of mass over the sheet's middle plane, as that lies about the opening. A well is a minimum in which the gas is whole, and none of its atoms lies within 1.2 times their covalent radii's sum of one of the sheet's. A minimum that fails that test counts as bonded, but for a noble gas's. The energy that is simply called the well's is that of the lowest before the path's first hump, or where the faces are alike, of any deeper one after its last, whose mirror image would come first. One within the opening is any between the first and last humps, and can lie outside the sheet. The contacts are the shortest, and the tightest for the atoms' covalent radii, and needn't be whole shells. An element's widening is the mean move, away from the gas and within the sheet's plane, of its atom that is nearest to the gas and any up to 0.3 Å further.", "empty_sheet": {"cell": "N36B35", "lattice_constant_A": 2.498, "faces_are_alike": true, "widest_straight_channel_radius_to_the_nuclei_A": 1.55, "buckling_A": 0.58, "cell_moment_muB": {"r²SCAN+rVV10": 1.0, "HSE06+D3(BJ)": 1.0, "rev-vdW-DF2": 1.0, "RPBE+D3(0)": 1.0}, "largest_opposed_moments_in_the_atoms'_spheres_muB": {"r²SCAN+rVV10": [0.61, -0.55], "HSE06+D3(BJ)": [0.62, -0.57], "rev-vdW-DF2": [0.52, -0.38], "RPBE+D3(0)": [0.53, -0.42]}, "gap_between_the_cells_levels_at_Γ_eV": {"r²SCAN+rVV10": 1.27, "HSE06+D3(BJ)": 2.17}, "about": "It was relaxed from the lowest form that an earlier search, in our DFT code, had found from starts near the plain cut. One whose atoms have hopped to other sites could be lower.", "largest_move_as_the_opening_relaxed_A": 0.33}, "free_gas": {"moment_muB": 0}, "energies": {"top_over_the_free_gas_eV": {"r²SCAN+rVV10": 5.37, "HSE06+D3(BJ)": 5.47, "rev-vdW-DF2": 5.12, "RPBE+D3(0)": 5.46}, "well_over_the_free_gas_eV": {"r²SCAN+rVV10": -0.101, "HSE06+D3(BJ)": -0.09, "rev-vdW-DF2": -0.099, "RPBE+D3(0)": -0.101}, "top_over_the_well_eV": {"r²SCAN+rVV10": 5.47, "HSE06+D3(BJ)": 5.56, "rev-vdW-DF2": 5.22, "RPBE+D3(0)": 5.56}}, "agreement": {"top_over_the_free_gas": "The 4 functionals span 0.35 eV (7% of r²SCAN+rVV10's value), and agree on the sign.", "well_over_the_free_gas": "The 4 functionals span 0.011 eV (11% of r²SCAN+rVV10's value), and agree on the sign."}, "the_gas's_vibrations_per_cm": {"about": "Harmonic, with the sheet held still, and negative where imaginary. Those under about 100 are within the noise.", "at_the_top": [296, 348], "along_the_path": -149}, "what_zero_point_energy_would_add_to_the_top_eV": 0.04, "rates": {"about": "Passages a second through one opening, from the gas at 1 bar, by harmonic transition-state theory with no tunnelling: the prefactor times exp(−top/kT). The prefactor has the ideal gas's free energy, and its vibrations and zero-point energy, free and at the top, with the sheet held still and soft or imaginary modes taken as at least 50 cm⁻¹. It counts one saddle, however many alike there are, and assumes that the opening is empty, so it's rough, by a factor of ten or more. A method whose rate would exceed that at which the gas arrives at the channel is left out.", "at_25_C": {"the_gas's_entropy_J_per_mol_K": 155, "log10_of_arrivals_per_s": 8.3, "log10_of_the_prefactor_per_s": 5.3, "log10_of_the_rate_per_s": {"r²SCAN+rVV10": -85.4, "HSE06+D3(BJ)": -87.1, "rev-vdW-DF2": -81.2, "RPBE+D3(0)": -87.0}, "spread_in_decades": 5.9}, "at_400_C": {"the_gas's_entropy_J_per_mol_K": 172, "log10_of_arrivals_per_s": 8.1, "log10_of_the_prefactor_per_s": 5.6, "log10_of_the_rate_per_s": {"r²SCAN+rVV10": -34.6, "HSE06+D3(BJ)": -35.4, "rev-vdW-DF2": -32.8, "RPBE+D3(0)": -35.3}, "spread_in_decades": 2.6}}, "well_before_the_top": {"height_A": 3.09, "from_the_axis_A": 1.89, "closest_contacts_A": ["Ar to B 3.40", "Ar to B 3.62", "Ar to N 3.51"], "bader_charge_e": 0.0, "largest_move_of_a_sheet_atom_A": 0.13, "cell_moment_muB": {"r²SCAN+rVV10": 1.0, "HSE06+D3(BJ)": 1.0, "rev-vdW-DF2": 1.0, "RPBE+D3(0)": 1.0}, "largest_opposed_moments_in_the_atoms'_spheres_muB": {"r²SCAN+rVV10": [0.61, -0.55], "HSE06+D3(BJ)": [0.62, -0.58], "rev-vdW-DF2": [0.52, -0.38], "RPBE+D3(0)": [0.53, -0.43]}, "gap_between_the_cells_levels_at_Γ_eV": {"r²SCAN+rVV10": 1.29, "HSE06+D3(BJ)": 2.2}}, "top_of_the_path": {"height_A": 0.07, "from_the_axis_A": 0.13, "closest_contacts_A": ["Ar to N 2.18", "Ar to N 2.18", "Ar to N 2.18", "Ar to B 2.56", "Ar to B 2.57", "Ar to B 2.59"], "bader_charge_e": 0.14, "widening_A": {"N": 0.32, "B": 0.07}, "largest_move_of_a_sheet_atom_A": 1.25, "cell_moment_muB": {"r²SCAN+rVV10": 1.0, "HSE06+D3(BJ)": 1.0, "rev-vdW-DF2": 1.0, "RPBE+D3(0)": 1.0}, "largest_opposed_moments_in_the_atoms'_spheres_muB": {"r²SCAN+rVV10": [0.62, -0.59], "HSE06+D3(BJ)": [0.62, -0.6], "rev-vdW-DF2": [0.54, -0.48], "RPBE+D3(0)": [0.55, -0.5]}, "gap_between_the_cells_levels_at_Γ_eV": {"r²SCAN+rVV10": 2.68, "HSE06+D3(BJ)": 3.68}, "energy_of_deforming_the_sheet_alone_eV": 2.2}, "path": {"about": "In r²SCAN+rVV10 on the quicker settings, with the smearing's entropy. Here energies count from the first image, in which the gas is already near the sheet, at about -0.10 eV from the free gas. The images include the saddles that were climbed. The others are only roughly relaxed, on springs, and can lie a few per cent over those. Of two humps that mirror each other only one was climbed.", "images_height_A": [3.25, 2.85, 2.44, 1.93, 1.5, 1.1, 0.67, 0.07, -0.37, -0.86, -1.36, -1.81, -2.35, -2.83, -3.26], "images_eV": [0.0, 0.02, 0.22, 1.33, 2.85, 3.99, 4.83, 5.41, 5.07, 3.85, 2.26, 0.86, 0.17, 0.01, 0.0], "images_cell_moment_muB": [1.0, 1.0, 1.0, 1.0, 1.0, 1.0, 1.0, 1.0, 1.0, 1.0, 1.0, 1.0, 1.0, 1.0, 1.0], "saddles": [{"height_A": 0.07, "eV": 5.41}]}, "structures": {"about": "Cartesian positions in Å, from r²SCAN+rVV10, of the guest and then of 24 of the sheet's atoms about its way.", "cell": [[14.99, 0.0, 0.0], [-7.495, 12.982, 0.0], [0.0, 0.0, 14.0]], "empty": ["N 1.34 -0.77 -0.01", "B -1.26 2.15 0.11", "N 0.02 1.58 0.28", "N -1.25 3.61 0.11", "B 1.22 -2.18 0.00", "N 2.49 -2.88 0.02", "B 2.49 0.03 -0.01", "N 3.75 -0.72 -0.02", "B 1.28 2.18 0.11", "N 2.52 1.46 0.01", "B 0.00 4.33 0.10", "N 1.26 3.63 0.10", "B 3.74 -2.16 0.00", "B 3.76 2.18 -0.01", "N -3.75 -0.73 -0.11", "B -3.75 -2.17 -0.10", "N -2.51 -2.90 -0.10", "B -2.50 0.01 -0.12", "N -1.36 -0.81 -0.30", "B -3.75 2.16 0.00", "N -2.50 1.44 -0.01", "B 0.00 -4.34 0.01", "B -1.25 -2.20 -0.12", "N -0.01 -2.91 -0.02"], "well_before_the_top": ["Ar -1.76 -0.68 3.06", "N 1.34 -0.77 0.00", "B -1.26 2.15 0.10", "N 0.02 1.58 0.29", "N -1.25 3.61 0.11", "B 1.22 -2.17 -0.02", "N 2.49 -2.88 0.02", "B 2.50 0.03 0.01", "N 3.75 -0.72 0.00", "B 1.28 2.18 0.12", "N 2.52 1.46 0.03", "B 0.00 4.33 0.11", "N 1.26 3.63 0.11", "B 3.74 -2.16 0.01", "B 3.76 2.18 0.02", "N -3.75 -0.73 -0.16", "B -3.75 -2.17 -0.14", "N -2.51 -2.90 -0.14", "B -2.50 0.01 -0.18", "N -1.36 -0.81 -0.42", "B -3.74 2.16 -0.01", "N -2.49 1.44 -0.03", "B 0.00 -4.34 -0.01", "B -1.25 -2.19 -0.19", "N -0.01 -2.90 -0.06"], "top_of_the_path": ["Ar -0.12 -0.07 0.32", "N 1.62 -1.07 1.17", "B -1.28 2.25 0.36", "N -0.12 1.94 1.17", "N -1.26 3.66 0.07", "B 1.31 -2.23 0.36", "N 2.53 -2.92 0.06", "B 2.58 -0.07 0.76", "N 3.80 -0.74 0.35", "B 1.23 2.27 0.77", "N 2.45 1.42 0.71", "B 0.00 4.36 0.13", "N 1.26 3.66 0.35", "B 3.78 -2.18 0.13", "B 3.72 2.15 0.42", "N -3.80 -0.73 -0.36", "B -3.77 -2.18 -0.35", "N -2.53 -2.92 -0.36", "B -2.55 -0.02 -0.50", "N -1.55 -0.90 -1.10", "B -3.71 2.14 -0.12", "N -2.43 1.41 -0.08", "B 0.00 -4.29 -0.12", "B -1.29 -2.20 -0.50", "N 0.00 -2.81 -0.08"]}, "run_times": ["r²SCAN+rVV10 relaxations of the perfect sheet's unit in VASP, at eight lattice constants (2 atoms): 412 s on 8 vCPUs (AMD EPYC).", "r²SCAN+rVV10 relaxation in VASP, with any trials of other spin states, 4 runs (71 to 72 atoms): 2,662 to 4,376 s each on 16 vCPUs (AMD EPYC).", "a search for resting places and paths, by the learned potential PET-MAD-S 1.6 (72 atoms): 512 s on 8 vCPUs (Intel Xeon).", "r²SCAN+rVV10 relaxation of one image across its path, in VASP, 15 runs (72 atoms): 656 to 3,931 s each on 16 vCPUs (AMD EPYC, Intel Xeon).", "r²SCAN+rVV10 search for a saddle in VASP, with the guest's vibrations and any trials of other spin states there (72 atoms): 3,115 s on 16 vCPUs (AMD EPYC).", "single points in VASP, with any trials of other spin states, by r²SCAN+rVV10, rev-vdW-DF2, RPBE+D3(0), 3 runs (71 to 72 atoms): 1,707 to 2,251 s each on 16 vCPUs (AMD EPYC, Intel Xeon).", "single points in VASP, with any trials of other spin states, by r²SCAN+rVV10, HSE06+D3(BJ), 3 runs (71 to 72 atoms): 922 to 1,455 s each on 32 vCPUs (AMD EPYC, Intel Xeon).", "single points in VASP, with any trials of other spin states, by r²SCAN+rVV10 (71 atoms): 622 s on 16 vCPUs (AMD EPYC).", "single points in VASP, with any trials of other spin states, by r²SCAN+rVV10, rev-vdW-DF2, RPBE+D3(0) (1 atoms): 133 s on 8 vCPUs (Intel Xeon).", "single points in VASP, with any trials of other spin states, by r²SCAN+rVV10, HSE06+D3(BJ) (1 atoms): 125 s on 8 vCPUs (AMD EPYC).", "single points in VASP, with any trials of other spin states, by r²SCAN+rVV10 (1 atoms): 88 s on 8 vCPUs (AMD EPYC)."]}